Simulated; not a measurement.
{"formula": "LiZr3Ir4", "space_group": "I4/mmm", "property": "orbital make-up of the electronic states", "method": {"name": "r²SCAN, with Löwdin's projections of the states", "program": "our DFT code", "known_error": "In our tests on 61 crystals, our DFT code and VASP agreed within 0.05 eV on a centre and 1 point on a share nine times in ten, but another choice of orbitals often changes a share by 10 to 60% of itself, and typically moves a centre by 0.1 eV, or by 0.3 for an early metal's d and 0.7 for a metal's p."}, "notes": ["Our DFT code projects the states on free atoms' orbitals, made orthogonal by Löwdin's method, and our own script averages over energy, so counts and shares are approximate.", "A shell's centre is the mean energy of the middle 80% of its filled states, over all its element's atoms, and its marks are the means around their 10% and 90% points. Its count includes its share of the bonds, so a formally empty shell has one too.", "Energies are from the Fermi level, and states are counted down to −12 eV, or −17 for Zr 4d. A shell may have gaps between its marks, so its centre is a mean and needn't be a level. Weight in a distant band can pull a mark far out, and the centre too.", "Densities of states are of both spins, and are converged to about 5%, except beside narrow peaks and in dips. Those at the Fermi level are averaged over about 0.1 eV, so beside a steep edge they take in its tail.", "The rest of the states lies in shells that aren't named, such as most elements' outer s, or in no orbital, as between the atoms. Most metals' empty p shells aren't projected on, so their neighbours' counts and shares take in part of that weight.", "These states are calculated without spin–orbit coupling, which would split Ir 5d."], "structure": {"cell": {"a": 4.412, "c": 13.683}, "sites": [["Li", "2a", 0, 0, 0], ["Zr", "2b", 0, 0, 0.5], ["Zr", "4e", 0, 0, 0.2444], ["Ir", "8g", 0, 0.5, 0.1233]], "relaxed_in": "r²SCAN", "starting_structure": "a calculated one from the Alexandria database"}, "values": {"filled_shells": {"Zr 4d": {"electrons_per_atom": 3.0, "centre_eV": -3.5, "lower_mark_eV": -5.4, "upper_mark_eV": -1.1}, "Ir 5d": {"electrons_per_atom": 8.0, "centre_eV": -3.24, "lower_mark_eV": -4.8, "upper_mark_eV": -1.7}}, "states_at_the_fermi_level_per_eV_per_atom": 0.34, "mean_states_per_eV_per_atom_in_ranges_from_the_fermi_level": {"−1.5 to 0 eV": 0.38, "−0.3 to 0 eV": 0.3, "0 to 0.3 eV": 0.48, "0 to 1.5 eV": 0.77}, "shares_at_the_fermi_level_percent": {"Zr 4d": 41, "Ir 5d": 37, "the rest": 21}, "states_at_the_fermi_level_per_eV_per_atom_of_its_element": {"Zr 4d": 0.37, "Ir 5d": 0.25}}, "ground_state": {"method": "r²SCAN", "program": "our DFT code", "energy_above_hull_meV_per_atom": 31, "magnetic_order": "none"}, "notes_on_the_results": {"notes": ["Within 1.5 eV of the Fermi level the density of states, per eV and atom and averaged over about 0.1 eV, is highest (0.99) at +0.80 eV. Within 1.5 eV of the Fermi level it is lowest (0.26) at −0.75 eV."]}, "run_times": {"this_property": ["Our DFT code, r²SCAN single point with density of states (8 atoms, 9×9×9 k-mesh, 16×16×16 k-mesh for the density of states): 39 s on 16 vCPUs (Intel Xeon)."]}}